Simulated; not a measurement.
{"formula": "Li4P2O7", "space_group": "C2/c", "property": "orbital make-up of the electronic states", "method": {"name": "r²SCAN, with Löwdin's projections of the states", "program": "our DFT code", "known_error": "In our tests on 61 crystals, our DFT code and VASP agreed within 0.05 eV on a centre and 1 point on a share nine times in ten, but another choice of orbitals often changes a share by 10 to 60% of itself, and typically moves a centre by 0.1 eV, or by 0.3 for an early metal's d and 0.7 for a metal's p."}, "notes": ["Our DFT code projects the states on free atoms' orbitals, made orthogonal by Löwdin's method, and our own script averages over energy, so counts and shares are approximate.", "A shell's centre is the mean energy of the middle 80% of its filled states, over all its element's atoms, and its marks are the means around their 10% and 90% points. Its count includes its share of the bonds, so a formally empty shell has one too.", "What a shell has below the lowest energy that is counted, as in the 2s bands of N, O and F, is left out, so its count can be short.", "Energies are from the valence-band top, and states are counted down to −12 eV. A shell may have gaps between its marks, so its centre is a mean and needn't be a level. Weight in a distant band can pull a mark far out, and the centre too.", "The shares of the highest filled and the lowest empty state are means over any states that are degenerate with them. Those within 0.3 eV can differ, since a flatter band nearby can outweigh that state.", "The remaining notes are on the crystal's structure and ground state.", "The gap in r²SCAN is typically 20 to 30% too narrow, by our tests."], "caution": "Some of these results are doubtful; see the notes after them.", "values": {"filled_shells": {"P 3p": {"electrons_per_atom": 1.1, "centre_eV": -4.71, "lower_mark_eV": -8.0, "upper_mark_eV": -2.4}, "O 2p": {"electrons_per_atom": 5.1, "centre_eV": -2.37, "lower_mark_eV": -5.7, "upper_mark_eV": -0.3}}, "shares_within_0.3_eV_of_the_valence_band_top_percent": {"O 2p": 98, "the rest": 1}, "shares_within_0.3_eV_of_the_conduction_band_bottom_percent": {"O 2p": 3, "P 3p": 1, "the rest": 97}, "shares_of_the_highest_filled_state_percent": {"O 2p": 99, "the rest": 1}, "shares_of_the_lowest_empty_state_percent": {"O 2p": 1, "P 3p": 1, "the rest": 98}}, "structure": {"cell": {"a": 12.98, "b": 5.104, "c": 8.974, "beta": 104.28}, "sites": [["Li", "8f", 0.0813, 0.1563, 0.0428], ["Li", "8f", 0.2346, 0.11, 0.8521], ["P", "8f", 0.1054, 0.3689, 0.3597], ["O", "4e", 0, 0.4976, 0.25], ["O", "8f", 0.0687, 0.1848, 0.4674], ["O", "8f", 0.1641, 0.3924, 0.9397], ["O", "8f", 0.1664, 0.2271, 0.2577]], "relaxed_in": "r²SCAN", "starting_structure": "a calculated one from the Materials Project"}, "ground_state": {"method": "r²SCAN", "program": "our DFT code", "energy_above_hull_meV_per_atom": 0, "magnetic_order": "none"}, "notes_on_the_results": {"notes": ["The rest of the states lies in shells that aren't named, such as most elements' outer s, or in no orbital, as between the atoms. At the conduction-band bottom it is so large that the named shells are a poor description. Most metals' empty p shells aren't projected on, so their neighbours' counts and shares take in part of that weight.", "The remaining notes are on the crystal's structure and ground state.", "The crystal's relaxation began in space group P2_1/c with 52 atoms in the primitive cell, and ended within 0.03 Å of the higher symmetry of space group C2/c."]}, "run_times": {"this_property": ["Our DFT code, r²SCAN single point with density of states (26 atoms, 108 k-points, 1,008-point k-mesh for the density of states): 46 s on 16 vCPUs (AMD EPYC)."]}}